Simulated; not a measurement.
{"formula": "Mo2N", "space_group": "I4_1/amd", "property": "the elastic constants, and the bulk, shear and Young's moduli", "method": {"name": "small strains, starting from the crystal as relaxed in AM05", "program": "VASP 6.6.1", "run_in": "AM05", "as_run": ["VASP strained the relaxed crystal, in AM05."], "in_general": "The cell is strained slightly along each independent direction, its atoms are relaxed, and the elastic constants are read from the stresses, in the ground state's own method and magnetic order. The moduli are Hill's means for a dense polycrystal at 0 K. They say how a perfect crystal gives at first, and nothing of when it yields or breaks. Our DFT code, VASP or ABINIT gives the forces and stresses, and our own scripts fit the constants to them. Outside our DFT code they also relax the atoms, and they correct VASP's stress for its cutoff."}, "notes": ["VASP strained the relaxed crystal, in AM05."], "caution": "Some of these results are doubtful; see the notes after them.", "structure": {"origin_choice": 2, "cell": {"a": 4.207, "c": 7.937}, "sites": [["Mo", "8e", 0, 0.25, 0.1355], ["N", "4a", 0, 0.75, 0.125]], "relaxed_in": "AM05", "starting_structure": "a measured one from the Crystallography Open Database"}, "values": {"bulk_modulus_in_GPa": 322, "shear_modulus_in_GPa": 117, "Young's_modulus_in_GPa": 314}, "notes_on_the_results": {"notes": ["Elastic constants in GPa (atoms relaxed under strains of about 2%, x along a and y in the plane of a and b): C₁₁ = 609, C₁₂ = 160, C₁₃ = 239, C₃₃ = 423, C₄₄ = 73.4, C₆₆ = 161.", "A polycrystal, by Hill's mean: bulk modulus 322 GPa, shear modulus 117 GPa, Young's modulus 314 GPa, Poisson's ratio 0.34.", "A strain moves atoms by up to 0.07 Å, so a constant may depend on the strain's size."]}, "run_times": {"this_calculation": ["The learned potential PET-OMat, finite-difference Hessian to precondition DFT's relaxation, 5 runs (6 atoms): 7 to 16 s each on 4 vCPUs (Intel Xeon), summing to 48 s.", "VASP, AM05 relaxation in a fixed cell for the elastic constants, 5 runs (6 atoms, 16×16×16 k-mesh): from 4.3 min (3 steps) to 70 min (17 steps) on 16 vCPUs, summing to 2.5 h.", "VASP, AM05 single point for the elastic constants (6 atoms, 16×16×16 k-mesh): 2.2 min on 16 vCPUs (AMD EPYC).", "Together these used 41 vCPU-hours."]}}